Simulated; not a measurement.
{"formula": "Ba2Pt3AuIn4", "space_group": "P-4m2", "property": "orbital make-up of the electronic states", "method": {"name": "r²SCAN, with Löwdin's projections of the states", "program": "our DFT code", "known_error": "In our tests on 61 crystals, our DFT code and VASP agreed within 0.05 eV on a centre and 1 point on a share nine times in ten, but another choice of orbitals often changes a share by 10 to 60% of itself, and typically moves a centre by 0.1 eV, or by 0.3 for an early metal's d and 0.7 for a metal's p."}, "notes": ["Our DFT code projects the states on free atoms' orbitals, made orthogonal by Löwdin's method, and our own script averages over energy, so counts and shares are approximate.", "A shell's centre is the mean energy of the middle 80% of its filled states, over all its element's atoms, and its marks are the means around their 10% and 90% points. Its count includes its share of the bonds, so a formally empty shell has one too.", "Energies are from the Fermi level, and states are counted down to −12 eV, or −17 for Ba 5p, In 5s and In 5p. A shell may have gaps between its marks, so its centre is a mean and needn't be a level. Weight in a distant band can pull a mark far out, and the centre too.", "Densities of states are of both spins, and are converged to about 5%, except beside narrow peaks and in dips. Those at the Fermi level are averaged over about 0.1 eV, so beside a steep edge they take in its tail.", "The rest of the states lies in shells that aren't named, such as most elements' outer s, or in no orbital, as between the atoms. Most metals' empty p shells aren't projected on, so their neighbours' counts and shares take in part of that weight.", "The empty d shell of Ba is projected on for the shares, and not for the counts.", "The d shell of Ba is wide enough to take in part of the neighbours' states, so its weight at the Fermi level can be too high."], "values": {"filled_shells": {"Ba 5p": {"electrons_per_atom": 6.0, "centre_eV": -13.66, "lower_mark_eV": -13.8, "upper_mark_eV": -13.1}, "Pt 5d": {"electrons_per_atom": 9.2, "centre_eV": -2.9, "lower_mark_eV": -4.0, "upper_mark_eV": -1.9}, "Au 5d": {"electrons_per_atom": 9.7, "centre_eV": -4.86, "lower_mark_eV": -5.7, "upper_mark_eV": -3.7}, "In 5s": {"electrons_per_atom": 1.4, "centre_eV": -5.57, "lower_mark_eV": -7.7, "upper_mark_eV": -1.2}, "In 5p": {"electrons_per_atom": 2.2, "centre_eV": -2.93, "lower_mark_eV": -7.0, "upper_mark_eV": -0.3}}, "states_at_the_fermi_level_per_eV_per_atom": 0.49, "mean_states_per_eV_per_atom_in_ranges_from_the_fermi_level": {"−1.5 to 0 eV": 0.4, "−0.3 to 0 eV": 0.5, "0 to 0.3 eV": 0.5, "0 to 1.5 eV": 0.49}, "shares_at_the_fermi_level_percent": {"In 5p": 48, "Ba 5d": 21, "Pt 5d": 14, "In 5s": 6, "Au 5d": 2, "the rest": 10}, "states_at_the_fermi_level_per_eV_per_atom_of_its_element": {"Ba 5d": 0.51, "Pt 5d": 0.23, "Au 5d": 0.077, "In 5s": 0.075, "In 5p": 0.59}}, "structure": {"cell": {"a": 4.902, "c": 10.421}, "sites": [["Ba", "2g", 0, 0.5, 0.2389], ["Pt", "1a", 0, 0, 0], ["Pt", "2g", 0, 0.5, 0.6203], ["Au", "1b", 0.5, 0.5, 0], ["In", "1c", 0.5, 0.5, 0.5], ["In", "1d", 0, 0, 0.5], ["In", "2g", 0, 0.5, 0.8778]], "relaxed_in": "r²SCAN", "starting_structure": "a calculated one from the Alexandria database"}, "ground_state": {"method": "r²SCAN", "program": "our DFT code", "energy_above_hull_meV_per_atom": 23, "magnetic_order": "none"}, "notes_on_the_results": {"notes": ["Within 1.5 eV of the Fermi level the density of states, per eV and atom and averaged over about 0.1 eV, is highest (0.60) at +0.45 eV. Within 1.5 eV of the Fermi level it is lowest (0.30) at −1.35 eV.", "These states are calculated without spin–orbit coupling, which would split Au 5d, Ba 5p, In 5p and Pt 5d."]}, "run_times": {"this_property": ["Our DFT code, r²SCAN single point with density of states, 2 runs (10 atoms, 196 k-points, 1,372-point k-mesh for the density of states): 40 to 55 s each on 16 vCPUs.", "Of these, the runs added for the analysis of the shells (methods run: r²SCAN) used 11 vCPU-minutes.", "Of these, the runs added for the analysis of the Fermi level (methods run: r²SCAN) used 15 vCPU-minutes.", "A calculation may also rest on runs that weren't added for it."]}}